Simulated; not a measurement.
{"pair": "Rb–In", "atomic_numbers": [37, 49], "series": ["Short-range repulsion between Rb and another atom", "Short-range repulsion between In and another atom"], "about": "The energy of two neutral atoms as they're pushed together, over that of the separate atoms in the same method. It sets how an ion scatters and slows in plasma etching, sputtering and implantation. Each value is that of the lowest electronic state found with the nuclei at rest. A real collision can be too fast to stay in that state, and can eject electrons, and in a solid the neighbours change the last few eV.", "method": "All-electron calculations in PySCF, spin-unrestricted, with scalar relativity (spin-free X2C), Gaussian nuclei, density fitting and no spin–orbit coupling. The basis is Dyall's uncontracted all-electron triple-zeta one, to which we added even-tempered diffuse functions, and d and f functions in its gaps. It has no counterpoise correction. Of the functionals, r²SCAN is the main one, and only ωB97M-V has a term for dispersion.", "search": "At each distance r²SCAN searched the spins and the numbers of filled σ, π, δ and φ orbitals, in the like double-zeta basis, with real orbitals and the symmetry C2v. It moved one electron at a time, tried the neighbouring distances' configurations and orbitals, and tried opposite spins on the two atoms. The other methods ranked up to twelve of its configurations within 2 eV of its lowest, in that basis. Its own lowest few and each of theirs were then run in the triple-zeta basis, where each method gives its lowest. They all start from r²SCAN's orbitals, so they can miss a state that it puts higher or lacks, as where Hartree–Fock would part the two spins further, or slide into another of the same symmetry. No solution's stability was tested, so one may be a saddle point, and too high. For each free atom, up to eight within 2 eV were run in every method. A d-block atom was also run from every high-spin filling of its s and d orbitals, and of their hybrids. Under about 100 eV, Hartree–Fock then made a like search of its own for the pair, and gives the lower of its two results. MP2 and CCSD(T) weren't run on that search's states.", "correlated_methods": "CCSD(T) is unrestricted MP2 in the triple-zeta basis, plus the difference between CCSD(T) and MP2 in the double-zeta one, without its highest empty orbitals. For the pair it's the lowest over the configurations that are lowest in r²SCAN, ωB97M-V or MP2. A run with an amplitude over 0.6 has broken down, and isn't counted, for the pair or for an atom. CCSD(T) also needs the same Hartree–Fock determinant in both bases. So under 100 eV it isn't given where a jump in the difference between their MP2 correlation energies suggests otherwise, as at about 0.2% of points. MP2 and CCSD(T) correlate the outer 22 of the 86 electrons, and are given only at distances where a gap still lies between those and the rest. In MP2 tests of four heavy pairs that freeze shallow shells, that raised the repulsion by up to 4% at 20 to 110 eV, and by up to 16% at a few eV.", "formulas": "ZBL, Kr–C and Molière aren't calculations of this pair. They're the general screened Coulomb formulas that simulators of sputtering and implantation use, with the last two on Firsov's screening length, as in SDTrimSP's manual (Mutzke et al., report IPP 2019-02).", "numerical_checks": "A sample of 89 pairs was searched again, about twice as widely. Atoms with open d shells are the hardest to search, and there is one such atom in 39 of those pairs, and two in 14. Of the sample's 1845 distances, the second search was over 0.05 eV lower at 5 (at worst by 0.08 eV, for Mg–La at 2.2 Å, or 4% of its energy of 2.11 eV), and the first at 4 (at worst by 0.12 eV, for Br–Zr at 2 Å, or 7.1% of its energy of -1.67 eV). At 24 test geometries of 12 pairs, a much finer grid, exact integrals on the same density, and dropping fewer nearly dependent functions each moved r²SCAN's repulsion by at most 0.004 eV, and at most 0.7%.", "lab_check": "This sort of pair hasn't been checked against measurements, which we have only for pairs of noble gases. Pairs of noble gases missed our check against 26 curves of 14 pairs, which were fitted to the scattering of fast beams between 1954 and 1974, and mostly come from one review (Leonas, Sov. Phys. Usp. 15, 266 (1973)). At the middles of those curves, from 0.4 to 78 eV, r²SCAN's closest approach is off by a mean 5.4% (the mark was 5%, the signed mean is +3.7% and the worst 13%), CCSD(T)'s by 5.4% and the ZBL formula's by 9.7%. In its changes between pairs, of a mean 0.61 Å, r²SCAN is off by 21% (the mark was a third), with the right sign in 219 of the 222 over 0.1 Å.", "free_atoms_in_r²SCAN": {"Rb": {"spin": 1, "highest_filled_level_eV": -2.49}, "In": {"spin": 1, "highest_filled_level_eV": -3.06}}, "energies_eV": [{"distance_Å": 0.3, "r²SCAN": 10743.3, "LDA": 10716.3, "PBE0": 10736.5, "ωB97M-V": 10742.9, "Hartree–Fock": 10756.0, "ZBL": 11042.2, "Kr–C": 10501.9, "Molière": 11154.6}, {"distance_Å": 0.35, "r²SCAN": 7332.9, "LDA": 7310.3, "PBE0": 7327.9, "ωB97M-V": 7333.3, "Hartree–Fock": 7346.6, "ZBL": 7394.2, "Kr–C": 7023.3, "Molière": 7804.7}, {"distance_Å": 0.4, "r²SCAN": 5159.6, "LDA": 5141.3, "PBE0": 5156.1, "ωB97M-V": 5160.3, "Hartree–Fock": 5173.0, "MP2": 5169.5, "CCSD(T)": 5169.7, "ZBL": 5125.0, "Kr–C": 4850.0, "Molière": 5631.3}, {"distance_Å": 0.45, "r²SCAN": 3637.7, "LDA": 3623.1, "PBE0": 3635.1, "ωB97M-V": 3638.4, "Hartree–Fock": 3647.8, "MP2": 3643.5, "CCSD(T)": 3643.8, "ZBL": 3651.4, "Kr–C": 3437.1, "Molière": 4153.1}, {"distance_Å": 0.5, "r²SCAN": 2646.0, "LDA": 2633.8, "PBE0": 2644.0, "ωB97M-V": 2646.7, "Hartree–Fock": 2655.0, "MP2": 2649.2, "CCSD(T)": 2650.0, "ZBL": 2660.5, "Kr–C": 2488.6, "Molière": 3112.5}, {"distance_Å": 0.6, "r²SCAN": 1514.8, "LDA": 1505.9, "PBE0": 1513.6, "ωB97M-V": 1516.0, "Hartree–Fock": 1522.6, "MP2": 1518.2, "CCSD(T)": 1518.8, "ZBL": 1488.3, "Kr–C": 1373.7, "Molière": 1808.7}, {"distance_Å": 0.7, "r²SCAN": 916.7, "LDA": 909.5, "PBE0": 915.8, "ωB97M-V": 917.6, "Hartree–Fock": 923.8, "MP2": 919.5, "CCSD(T)": 920.1, "ZBL": 877.5, "Kr–C": 799.4, "Molière": 1084.6}, {"distance_Å": 0.8, "r²SCAN": 558.1, "LDA": 552.5, "PBE0": 557.5, "ωB97M-V": 559.0, "Hartree–Fock": 563.8, "MP2": 559.7, "CCSD(T)": 560.4, "ZBL": 537.9, "Kr–C": 483.6, "Molière": 664.7}, {"distance_Å": 0.9, "r²SCAN": 343.0, "LDA": 338.8, "PBE0": 342.6, "ωB97M-V": 343.8, "Hartree–Fock": 347.3, "MP2": 343.6, "CCSD(T)": 344.3, "ZBL": 340.0, "Kr–C": 301.0, "Molière": 414.0}, {"distance_Å": 1.0, "r²SCAN": 217.6, "LDA": 214.4, "PBE0": 217.5, "ωB97M-V": 218.4, "Hartree–Fock": 221.3, "MP2": 217.9, "CCSD(T)": 218.6, "ZBL": 220.4, "Kr–C": 191.4, "Molière": 261.1}, {"distance_Å": 1.1, "r²SCAN": 143.0, "LDA": 140.4, "PBE0": 142.9, "ωB97M-V": 143.6, "Hartree–Fock": 146.3, "MP2": 143.1, "CCSD(T)": 143.7, "ZBL": 146.1, "Kr–C": 123.7, "Molière": 166.3}, {"distance_Å": 1.2, "r²SCAN": 96.55, "LDA": 94.33, "PBE0": 96.57, "ωB97M-V": 97.11, "Hartree–Fock": 99.67, "MP2": 96.62, "CCSD(T)": 97.27, "ZBL": 98.74, "Kr–C": 80.93, "Molière": 106.9}, {"distance_Å": 1.3, "r²SCAN": 66.4, "LDA": 64.48, "PBE0": 66.48, "ωB97M-V": 66.91, "Hartree–Fock": 69.36, "MP2": 66.52, "CCSD(T)": 67.13, "ZBL": 67.94, "Kr–C": 53.46, "Molière": 69.12}, {"distance_Å": 1.4, "r²SCAN": 46.19, "LDA": 44.54, "PBE0": 46.31, "ωB97M-V": 46.65, "Hartree–Fock": 48.95, "MP2": 46.37, "CCSD(T)": 46.92, "ZBL": 47.51, "Kr–C": 35.59, "Molière": 44.98}, {"distance_Å": 1.5, "r²SCAN": 32.38, "LDA": 30.97, "PBE0": 32.53, "ωB97M-V": 32.8, "Hartree–Fock": 34.91, "MP2": 32.62, "CCSD(T)": 33.1, "ZBL": 33.72, "Kr–C": 23.84, "Molière": 29.42}, {"distance_Å": 1.6, "r²SCAN": 22.84, "LDA": 21.64, "PBE0": 23.02, "ωB97M-V": 23.22, "Hartree–Fock": 25.13, "MP2": 23.13, "CCSD(T)": 23.53, "ZBL": 24.26, "Kr–C": 16.05, "Molière": 19.33}, {"distance_Å": 1.8, "r²SCAN": 11.54, "LDA": 10.69, "PBE0": 11.74, "ωB97M-V": 11.86, "Hartree–Fock": 13.38, "MP2": 11.89, "CCSD(T)": 12.16, "ZBL": 13.01, "Kr–C": 7.371, "Molière": 8.438}, {"distance_Å": 2.0, "r²SCAN": 5.857, "LDA": 5.272, "PBE0": 6.077, "ωB97M-V": 6.14, "Hartree–Fock": 7.362, "MP2": 6.228, "CCSD(T)": 6.41, "ZBL": 7.257, "Kr–C": 3.43, "Molière": 3.73}, {"distance_Å": 2.2, "r²SCAN": 2.884, "LDA": 2.48, "PBE0": 3.098, "ωB97M-V": 3.131, "Hartree–Fock": 4.128, "MP2": 3.226, "CCSD(T)": 3.364, "ZBL": 4.174, "Kr–C": 1.613, "Molière": 1.665}, {"distance_Å": 2.4, "r²SCAN": 1.282, "LDA": 1.011, "PBE0": 1.483, "ωB97M-V": 1.491, "Hartree–Fock": 2.309, "MP2": 1.579, "CCSD(T)": 1.692, "ZBL": 2.458, "Kr–C": 0.765, "Molière": 0.75}, {"distance_Å": 2.6, "r²SCAN": 0.422, "LDA": 0.253, "PBE0": 0.608, "ωB97M-V": 0.599, "Hartree–Fock": 1.265, "MP2": 0.679, "CCSD(T)": 0.772, "ZBL": 1.473, "Kr–C": 0.365, "Molière": 0.34}, {"distance_Å": 2.8, "r²SCAN": -0.019, "LDA": -0.19, "PBE0": 0.158, "ωB97M-V": 0.138, "Hartree–Fock": 0.677, "MP2": 0.217, "CCSD(T)": 0.289, "ZBL": 0.895, "Kr–C": 0.176, "Molière": 0.155}, {"distance_Å": 3.0, "r²SCAN": -0.309, "LDA": -0.526, "PBE0": -0.218, "ωB97M-V": -0.164, "Hartree–Fock": 0.37, "MP2": -0.121, "CCSD(T)": -0.073, "ZBL": 0.55, "Kr–C": 0.085, "Molière": 0.071}], "closest_approach": {"about": "The turning point of a head-on collision with that energy in the centre-of-mass frame, by interpolating each method's energies.", "values": [{"energy_eV": 1, "distance_Å": {"r²SCAN": 2.453, "LDA": 2.402, "PBE0": 2.494, "ωB97M-V": 2.494, "Hartree–Fock": 2.676, "MP2": 2.513, "CCSD(T)": 2.538, "ZBL": 2.755, "Kr–C": 2.328, "Molière": 2.328}, "formulas'_errors_in_%_of_r²SCAN's_distance": {"ZBL": 12.3, "Kr–C": -5.1, "Molière": -5.1}, "of_the_methods_but_Hartree–Fock": {"spread_in_%_of_r²SCAN's_distance": 5.5, "against_ZBL": "all stop the atoms closer together"}}, {"energy_eV": 3, "distance_Å": {"r²SCAN": 2.189, "LDA": 2.151, "PBE0": 2.209, "ωB97M-V": 2.212, "Hartree–Fock": 2.31, "MP2": 2.221, "CCSD(T)": 2.235, "ZBL": 2.324, "Kr–C": 2.035, "Molière": 2.054}, "formulas'_errors_in_%_of_r²SCAN's_distance": {"ZBL": 6.1, "Kr–C": -7.0, "Molière": -6.2}, "of_the_methods_but_Hartree–Fock": {"spread_in_%_of_r²SCAN's_distance": 3.8, "against_ZBL": "all stop the atoms closer together"}}, {"energy_eV": 10, "distance_Å": {"r²SCAN": 1.842, "LDA": 1.819, "PBE0": 1.849, "ωB97M-V": 1.852, "Hartree–Fock": 1.896, "MP2": 1.853, "CCSD(T)": 1.861, "ZBL": 1.889, "Kr–C": 1.721, "Molière": 1.759}, "formulas'_errors_in_%_of_r²SCAN's_distance": {"ZBL": 2.5, "Kr–C": -6.6, "Molière": -4.5}, "of_the_methods_but_Hartree–Fock": {"spread_in_%_of_r²SCAN's_distance": 2.3, "against_ZBL": "all stop the atoms closer together"}}, {"energy_eV": 30, "distance_Å": {"r²SCAN": 1.522, "LDA": 1.509, "PBE0": 1.523, "ωB97M-V": 1.526, "Hartree–Fock": 1.546, "MP2": 1.524, "CCSD(T)": 1.529, "ZBL": 1.535, "Kr–C": 1.442, "Molière": 1.495}, "formulas'_errors_in_%_of_r²SCAN's_distance": {"ZBL": 0.9, "Kr–C": -5.2, "Molière": -1.7}, "of_the_methods_but_Hartree–Fock": {"spread_in_%_of_r²SCAN's_distance": 1.3, "against_ZBL": "all stop the atoms closer together"}}, {"energy_eV": 100, "distance_Å": {"r²SCAN": 1.191, "LDA": 1.185, "PBE0": 1.191, "ωB97M-V": 1.192, "Hartree–Fock": 1.199, "MP2": 1.191, "CCSD(T)": 1.193, "ZBL": 1.197, "Kr–C": 1.15, "Molière": 1.215}, "formulas'_errors_in_%_of_r²SCAN's_distance": {"ZBL": 0.5, "Kr–C": -3.4, "Molière": 2.0}, "of_the_methods_but_Hartree–Fock": {"spread_in_%_of_r²SCAN's_distance": 0.6, "against_ZBL": "all stop the atoms closer together"}}, {"energy_eV": 300, "distance_Å": {"r²SCAN": 0.929, "LDA": 0.926, "PBE0": 0.929, "ωB97M-V": 0.929, "Hartree–Fock": 0.932, "MP2": 0.929, "CCSD(T)": 0.93, "ZBL": 0.928, "Kr–C": 0.901, "Molière": 0.97}, "formulas'_errors_in_%_of_r²SCAN's_distance": {"ZBL": 0.0, "Kr–C": -3.0, "Molière": 4.4}, "of_the_methods_but_Hartree–Fock": {"spread_in_%_of_r²SCAN's_distance": 0.4, "against_ZBL": "they disagree on the sign"}}, {"energy_eV": 1000, "distance_Å": {"r²SCAN": 0.682, "LDA": 0.681, "PBE0": 0.682, "ωB97M-V": 0.683, "Hartree–Fock": 0.684, "MP2": 0.683, "CCSD(T)": 0.683, "ZBL": 0.674, "Kr–C": 0.658, "Molière": 0.716}, "formulas'_errors_in_%_of_r²SCAN's_distance": {"ZBL": -1.2, "Kr–C": -3.6, "Molière": 5.0}, "of_the_methods_but_Hartree–Fock": {"spread_in_%_of_r²SCAN's_distance": 0.3, "against_ZBL": "all stop the atoms farther apart"}}, {"energy_eV": 3000, "distance_Å": {"r²SCAN": 0.4797, "LDA": 0.479, "PBE0": 0.4796, "ωB97M-V": 0.4798, "Hartree–Fock": 0.4802, "MP2": 0.4799, "CCSD(T)": 0.48, "ZBL": 0.4807, "Kr–C": 0.4707, "Molière": 0.507}, "formulas'_errors_in_%_of_r²SCAN's_distance": {"ZBL": 0.2, "Kr–C": -1.9, "Molière": 5.6}, "of_the_methods_but_Hartree–Fock": {"spread_in_%_of_r²SCAN's_distance": 0.2, "against_ZBL": "all stop the atoms closer together"}}]}, "momentum_transfer_cross_section": {"about": "The classical scattering integral of 1 − cos θ over the impact area, at that energy in the centre-of-mass frame, by our own quadrature. A calculated curve counts only where it's positive, so the pair's attraction is left out. The nuclear stopping is the energy that the moving atom loses to one at rest, integrated over the impact area, and so is that area times half its loss in a head-on collision. It's for the elements' mean masses, and leaves out electronic stopping.", "values": [{"energy_eV": 100, "area_Å²": {"r²SCAN": 5.19, "LDA": 5.13, "PBE0": 5.19, "ωB97M-V": 5.21, "Hartree–Fock": 5.28, "MP2": 5.19, "CCSD(T)": 5.21, "ZBL": 5.22, "Kr–C": 4.77, "Molière": 5.25}, "formulas'_errors_in_%_of_r²SCAN's_area": {"ZBL": 0.5, "Kr–C": -8.1, "Molière": 1.2}, "nuclear_stopping": {"Rb on In": {"energy_in_the_laboratory_eV": 174, "eV_Å²": {"r²SCAN": 443.0, "ZBL": 445.0}}, "In on Rb": {"energy_in_the_laboratory_eV": 234, "eV_Å²": {"r²SCAN": 595.0, "ZBL": 598.0}}}}, {"energy_eV": 300, "area_Å²": {"r²SCAN": 3.2, "LDA": 3.18, "PBE0": 3.2, "ωB97M-V": 3.2, "Hartree–Fock": 3.22, "MP2": 3.2, "CCSD(T)": 3.2, "ZBL": 3.21, "Kr–C": 3.01, "Molière": 3.44}, "formulas'_errors_in_%_of_r²SCAN's_area": {"ZBL": 0.4, "Kr–C": -5.8, "Molière": 7.7}, "nuclear_stopping": {"Rb on In": {"energy_in_the_laboratory_eV": 523, "eV_Å²": {"r²SCAN": 819.0, "ZBL": 822.0}}, "In on Rb": {"energy_in_the_laboratory_eV": 703, "eV_Å²": {"r²SCAN": 1100.0, "ZBL": 1100.0}}}}, {"energy_eV": 1000, "area_Å²": {"r²SCAN": 1.79, "LDA": 1.78, "PBE0": 1.79, "ωB97M-V": 1.79, "Hartree–Fock": 1.8, "MP2": 1.79, "CCSD(T)": 1.79, "ZBL": 1.76, "Kr–C": 1.67, "Molière": 1.97}, "formulas'_errors_in_%_of_r²SCAN's_area": {"ZBL": -1.9, "Kr–C": -6.9, "Molière": 10.0}, "nuclear_stopping": {"Rb on In": {"energy_in_the_laboratory_eV": 1744, "eV_Å²": {"r²SCAN": 1530.0, "ZBL": 1500.0}}, "In on Rb": {"energy_in_the_laboratory_eV": 2343, "eV_Å²": {"r²SCAN": 2050.0, "ZBL": 2010.0}}}}, {"energy_eV": 3000, "area_Å²": {"r²SCAN": 0.937, "LDA": 0.934, "PBE0": 0.936, "ωB97M-V": 0.937, "Hartree–Fock": 0.939, "MP2": 0.938, "CCSD(T)": 0.938, "ZBL": 0.93, "Kr–C": 0.889, "Molière": 1.05}, "formulas'_errors_in_%_of_r²SCAN's_area": {"ZBL": -0.8, "Kr–C": -5.1, "Molière": 11.9}, "nuclear_stopping": {"Rb on In": {"energy_in_the_laboratory_eV": 5233, "eV_Å²": {"r²SCAN": 2400.0, "ZBL": 2380.0}}, "In on Rb": {"energy_in_the_laboratory_eV": 7030, "eV_Å²": {"r²SCAN": 3220.0, "ZBL": 3200.0}}}}]}, "electronic_states": {"about": "In r²SCAN. The screening is the energy as a share of the bare nuclei's repulsion. The spin is the excess of electrons with one spin over those with the other, or 2S. Where S² is well over S(S + 1), the determinant mixes several spin states, and its spin needn't be the true ground state's. Other methods' spins are given where their lowest configuration's differs. A dipole is positive if the second atom's end is. The next configuration's energy is over the lowest's, and is given only where one that was run lies within 1 eV. It has to differ in its numbers of σ, π, δ or φ electrons, or of doubly filled orbitals.", "values": [{"distance_Å": 0.3, "screening": 0.123, "electrons": "32 σ, 38 π, 12 δ, 4 φ", "spin": 2, "S²": 2.02, "highest_filled_level_eV": -4.31, "dipole_D": -0.86, "next_configuration_eV": 0.82, "starts_tried": 20}, {"distance_Å": 0.35, "screening": 0.0983, "electrons": "32 σ, 38 π, 12 δ, 4 φ", "spin": 2, "S²": 2.02, "highest_filled_level_eV": -3.38, "dipole_D": -4.13, "next_configuration_eV": 0.44, "starts_tried": 20}, {"distance_Å": 0.4, "screening": 0.0791, "electrons": "34 σ, 36 π, 12 δ, 4 φ", "spin": 2, "S²": 2.0, "highest_filled_level_eV": -2.72, "dipole_D": 1.34, "next_configuration_eV": 0.32, "starts_tried": 31}, {"distance_Å": 0.45, "screening": 0.0627, "electrons": "35 σ, 36 π, 13 δ, 2 φ", "spin": 4, "S²": 6.01, "highest_filled_level_eV": -3.83, "dipole_D": -1.75, "starts_tried": 38}, {"distance_Å": 0.5, "screening": 0.0507, "electrons": "35 σ, 36 π, 14 δ, 1 φ", "spin": 4, "S²": 6.01, "highest_filled_level_eV": -2.8, "dipole_D": -1.82, "spin_in_other_methods": {"LDA": 2, "PBE0": 2, "ωB97M-V": 2, "Hartree–Fock": 2, "MP2": 2, "CCSD(T)": 2}, "next_configuration_eV": 0.2, "starts_tried": 26}, {"distance_Å": 0.6, "screening": 0.0348, "electrons": "35 σ, 38 π, 13 δ", "spin": 4, "S²": 6.01, "highest_filled_level_eV": -3.41, "dipole_D": -3.33, "next_configuration_eV": 0.39, "starts_tried": 28}, {"distance_Å": 0.7, "screening": 0.0246, "electrons": "36 σ, 38 π, 12 δ", "spin": 2, "S²": 2.03, "highest_filled_level_eV": -3.34, "dipole_D": -5.26, "next_configuration_eV": 0.7, "starts_tried": 19}, {"distance_Å": 0.8, "screening": 0.0171, "electrons": "36 σ, 38 π, 12 δ", "spin": 2, "S²": 2.02, "highest_filled_level_eV": -3.46, "dipole_D": -4.82, "starts_tried": 19}, {"distance_Å": 0.9, "screening": 0.0118, "electrons": "36 σ, 38 π, 12 δ", "spin": 2, "S²": 2.02, "highest_filled_level_eV": -3.4, "dipole_D": -4.85, "starts_tried": 18}, {"distance_Å": 1.0, "screening": 0.00834, "electrons": "36 σ, 38 π, 12 δ", "spin": 2, "S²": 2.02, "highest_filled_level_eV": -3.44, "dipole_D": -5.23, "starts_tried": 16}, {"distance_Å": 1.1, "screening": 0.00602, "electrons": "36 σ, 38 π, 12 δ", "spin": 2, "S²": 2.02, "highest_filled_level_eV": -3.46, "dipole_D": -5.74, "starts_tried": 16}, {"distance_Å": 1.2, "screening": 0.00444, "electrons": "36 σ, 38 π, 12 δ", "spin": 2, "S²": 2.01, "highest_filled_level_eV": -3.44, "dipole_D": -6.26, "starts_tried": 16}, {"distance_Å": 1.3, "screening": 0.00331, "electrons": "36 σ, 38 π, 12 δ", "spin": 2, "S²": 2.01, "highest_filled_level_eV": -3.39, "dipole_D": -6.71, "starts_tried": 16}, {"distance_Å": 1.4, "screening": 0.00248, "electrons": "36 σ, 38 π, 12 δ", "spin": 2, "S²": 2.01, "highest_filled_level_eV": -3.31, "dipole_D": -7.07, "starts_tried": 16}, {"distance_Å": 1.5, "screening": 0.00186, "electrons": "36 σ, 38 π, 12 δ", "spin": 2, "S²": 2.01, "highest_filled_level_eV": -3.23, "dipole_D": -7.31, "starts_tried": 16}, {"distance_Å": 1.6, "screening": 0.0014, "electrons": "36 σ, 38 π, 12 δ", "spin": 2, "S²": 2.01, "highest_filled_level_eV": -3.15, "dipole_D": -7.46, "starts_tried": 16}, {"distance_Å": 1.8, "screening": 0.000795, "electrons": "36 σ, 38 π, 12 δ", "spin": 2, "S²": 2.01, "highest_filled_level_eV": -3.0, "dipole_D": -7.56, "starts_tried": 15}, {"distance_Å": 2.0, "screening": 0.000449, "electrons": "36 σ, 38 π, 12 δ", "spin": 2, "S²": 2.01, "highest_filled_level_eV": -2.87, "dipole_D": -7.56, "next_configuration_eV": 0.97, "starts_tried": 15}, {"distance_Å": 2.2, "screening": 0.000243, "electrons": "36 σ, 38 π, 12 δ", "spin": 2, "S²": 2.01, "highest_filled_level_eV": -2.76, "dipole_D": -7.57, "next_configuration_eV": 0.92, "starts_tried": 15}, {"distance_Å": 2.4, "screening": 0.000118, "electrons": "36 σ, 38 π, 12 δ", "spin": 2, "S²": 2.01, "highest_filled_level_eV": -2.66, "dipole_D": -7.7, "next_configuration_eV": 0.67, "starts_tried": 15}, {"distance_Å": 2.6, "screening": 4.2e-05, "electrons": "36 σ, 38 π, 12 δ", "spin": 2, "S²": 2.01, "highest_filled_level_eV": -2.57, "dipole_D": -7.99, "next_configuration_eV": 0.39, "starts_tried": 15}, {"distance_Å": 2.8, "screening": -2.01e-06, "electrons": "36 σ, 38 π, 12 δ", "spin": 2, "S²": 2.01, "highest_filled_level_eV": -2.48, "dipole_D": -8.42, "next_configuration_eV": 0.13, "starts_tried": 17}, {"distance_Å": 3.0, "screening": -3.55e-05, "electrons": "37 σ, 37 π, 12 δ", "spin": 2, "S²": 2.01, "highest_filled_level_eV": -2.74, "dipole_D": -5.72, "next_configuration_eV": 0.1, "starts_tried": 19}]}, "convergence_with_the_basis": [{"distance_Å": 0.5, "r²SCAN_eV": {"double_zeta": 2667.2, "triple_zeta": 2646.0, "quadruple_zeta": 2640.3}, "triple_over_quadruple_in_%": 0.2}, {"distance_Å": 0.9, "r²SCAN_eV": {"double_zeta": 345.7, "triple_zeta": 343.0, "quadruple_zeta": 342.0}, "triple_over_quadruple_in_%": 0.3}, {"distance_Å": 1.5, "r²SCAN_eV": {"double_zeta": 32.77, "triple_zeta": 32.38, "quadruple_zeta": 32.21}, "triple_over_quadruple_in_%": 0.5}, {"distance_Å": 2.2, "r²SCAN_eV": {"double_zeta": 2.913, "triple_zeta": 2.884, "quadruple_zeta": 2.854}, "triple_over_quadruple_in_%": 1.0}], "against_VASP": {"about": "How close VASP's PAW files can come. These are other runs than those above: r²SCAN without spin and with Fermi smearing of 0.3 eV, for the pair and its atoms, so that both codes treat spin and occupations alike. The values are free energies. VASP had its PBE-made files, a cubic box of 11 Å and the stated cutoff. Its error is against PySCF with all electrons, and includes those of its frozen cores, its overlapping spheres, its cutoff and its box, and that of PySCF's basis. The box's reached 3.5% in tests with Cs, at 3 eV. VASP's error is given as a percentage only where the all-electron repulsion is over 3 eV. A null is a run that didn't converge or finish, as VASP's may not where its spheres overlap far.", "values": [{"distance_Å": 1.0, "all_electrons_eV": 218.3, "VASP_eV": {"Rb_pv and In at 400 eV": 41.25, "Rb_sv and In_d at 400 eV": 176.6, "Rb_sv_GW and In_sv_GW at 900 eV": 243.1}, "error_in_%": {"Rb_pv and In at 400 eV": -81.1, "Rb_sv and In_d at 400 eV": -19.1, "Rb_sv_GW and In_sv_GW at 900 eV": 11.4}}, {"distance_Å": 1.1, "all_electrons_eV": 143.6, "VASP_eV": {"Rb_pv and In at 400 eV": 29.81, "Rb_sv and In_d at 400 eV": 124.2, "Rb_sv_GW and In_sv_GW at 900 eV": 165.1}, "error_in_%": {"Rb_pv and In at 400 eV": -79.2, "Rb_sv and In_d at 400 eV": -13.5, "Rb_sv_GW and In_sv_GW at 900 eV": 14.9}}, {"distance_Å": 1.2, "all_electrons_eV": 97.15, "VASP_eV": {"Rb_pv and In at 400 eV": 22.32, "Rb_sv and In_d at 400 eV": 91.95, "Rb_sv_GW and In_sv_GW at 900 eV": 109.4}, "error_in_%": {"Rb_pv and In at 400 eV": -77.0, "Rb_sv and In_d at 400 eV": -5.3, "Rb_sv_GW and In_sv_GW at 900 eV": 12.6}}, {"distance_Å": 1.3, "all_electrons_eV": 66.98, "VASP_eV": {"Rb_pv and In at 400 eV": 17.46, "Rb_sv and In_d at 400 eV": 67.77, "Rb_sv_GW and In_sv_GW at 900 eV": 72.04}, "error_in_%": {"Rb_pv and In at 400 eV": -73.9, "Rb_sv and In_d at 400 eV": 1.2, "Rb_sv_GW and In_sv_GW at 900 eV": 7.5}}, {"distance_Å": 1.4, "all_electrons_eV": 46.74, "VASP_eV": {"Rb_pv and In at 400 eV": 14.27, "Rb_sv and In_d at 400 eV": 48.67, "Rb_sv_GW and In_sv_GW at 900 eV": 48.07}, "error_in_%": {"Rb_pv and In at 400 eV": -69.5, "Rb_sv and In_d at 400 eV": 4.1, "Rb_sv_GW and In_sv_GW at 900 eV": 2.8}}, {"distance_Å": 1.5, "all_electrons_eV": 32.9, "VASP_eV": {"Rb_pv and In at 400 eV": 12.06, "Rb_sv and In_d at 400 eV": 34.47, "Rb_sv_GW and In_sv_GW at 900 eV": 32.86}, "error_in_%": {"Rb_pv and In at 400 eV": -63.3, "Rb_sv and In_d at 400 eV": 4.8, "Rb_sv_GW and In_sv_GW at 900 eV": -0.1}}, {"distance_Å": 1.6, "all_electrons_eV": 23.34, "VASP_eV": {"Rb_pv and In at 400 eV": 10.38, "Rb_sv and In_d at 400 eV": 24.36, "Rb_sv_GW and In_sv_GW at 900 eV": 23.04}, "error_in_%": {"Rb_pv and In at 400 eV": -55.5, "Rb_sv and In_d at 400 eV": 4.4, "Rb_sv_GW and In_sv_GW at 900 eV": -1.3}}, {"distance_Å": 1.8, "all_electrons_eV": 12.0, "VASP_eV": {"Rb_pv and In at 400 eV": 7.625, "Rb_sv and In_d at 400 eV": 12.4, "Rb_sv_GW and In_sv_GW at 900 eV": 11.94}, "error_in_%": {"Rb_pv and In at 400 eV": -36.5, "Rb_sv and In_d at 400 eV": 3.4, "Rb_sv_GW and In_sv_GW at 900 eV": -0.5}}, {"distance_Å": 2.0, "all_electrons_eV": 6.302, "VASP_eV": {"Rb_pv and In at 400 eV": 5.207, "Rb_sv and In_d at 400 eV": 6.529, "Rb_sv_GW and In_sv_GW at 900 eV": 6.357}, "error_in_%": {"Rb_pv and In at 400 eV": -17.4, "Rb_sv and In_d at 400 eV": 3.6, "Rb_sv_GW and In_sv_GW at 900 eV": 0.9}}, {"distance_Å": 2.2, "all_electrons_eV": 3.303, "VASP_eV": {"Rb_pv and In at 400 eV": 3.218, "Rb_sv and In_d at 400 eV": 3.458, "Rb_sv_GW and In_sv_GW at 900 eV": 3.378}, "error_in_%": {"Rb_pv and In at 400 eV": -2.6, "Rb_sv and In_d at 400 eV": 4.7, "Rb_sv_GW and In_sv_GW at 900 eV": 2.3}}]}, "run_times": ["a free atom's levels in PySCF, in r²SCAN and then Hartree–Fock, to choose its frozen core, 2 runs (1 atoms): 3 to 5 s each on 16 vCPUs (AMD EPYC).", "all-electron runs of a free atom in PySCF: a search of its configurations in r²SCAN, and then LDA, PBE0, ωB97M-V, Hartree–Fock, MP2 and CCSD(T), 2 runs (1 atoms): 30 s each on 16 vCPUs (AMD EPYC).", "all-electron runs of the pair at each distance in PySCF: a search of its configurations in r²SCAN, and then LDA, PBE0, ωB97M-V, Hartree–Fock, MP2 and CCSD(T) (2 atoms): 5,251 s on 32 vCPUs (AMD EPYC).", "a search of the pair's configurations, in all-electron Hartree–Fock in PySCF (2 atoms): 3,893 s on 16 vCPUs (AMD EPYC).", "all-electron r²SCAN single points without spin in PySCF, of the pair and its atoms (2 atoms): 133 s on 16 vCPUs (Intel Xeon)."]}